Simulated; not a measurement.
{"material": "amorphous Y₀.₇B₀.₃O₁.₀₉N₀.₂₇ on 4H-SiC", "family": "amorphous insulators on GaN and silicon carbide", "design": {"channel": "4H-SiC", "host": "Y", "guest": "B", "share": 0.3, "nitrogen": 0.2}, "what": "one periodic stack of amorphous Y₀.₇B₀.₃O₁.₀₉N₀.₂₇ and 4H-SiC(0001), with two interfaces", "formula": "Y31B13C120H24N14O57Si120", "method": "Quenched from the melt with the learned potential PET-MAD, and partly relaxed in r²SCAN with the channel's inner planes held. The barriers use this stack's line-up, HSE06 edges for the channel, and dielectric-dependent PBE0 edges for the vibrating glass. The channel is two mirrored halves, whose backs are capped with hydrogen and face each other across a gap.", "check_against_measurements": {"summary": "Barriers for holes were compared with 18 photoemission values from three groups, mostly of simple oxides on GaN. A change of insulator within one group's values was 0.63 eV off, against 1.03 eV for predicting no change, but among the metal oxides alone it was hardly better than predicting no change. Barriers for electrons failed the same check (1.6 eV off, no better than no change), and oxynitrides, the interface's own dipole and the other properties are unchecked.", "properties": {"barrier for holes": {"bar": "missed, with an error in a change of 0.63 eV, where 0.5 was allowed and predicting no change gives 1.03", "least_change_taken_as_resolved": "0.65 eV"}}, "failed": {"barrier for electrons": "an error in a change of 1.63 eV, against a bar of 0.50 and 1.60 for predicting no change"}}, "known_limit": "Against 12 measured cases on GaN and SiC, ten of this method's conduction edges were within about 0.8 eV, as often high as low. MgO's was about 3 eV too low, and that of an oxide of Al and Ti 1.5 eV too high. So a change in the barrier for electrons between insulators was no better than predicting none.", "caveats": ["By our own rule, a cell is partly crystallised if its cations' strongest Bragg peak is over half a perfect crystal's. Glassy ones have 0.15 to 0.4 of it, and some lie between.", "The hybrid's gaps of these glasses can miss those of real films by about 2 eV either way. Silica's is 9.9 eV against a measured 8.9 (Afanas'ev and Stesmans, 2000), and MgO's barriers on GaN are 2.3 eV for holes and 0.1 for electrons, against a measured 1.2 and 2.8 (Supardan and colleagues, 2019)."], "quench_ps": 13.8, "partly_crystallised": false, "strongest_bragg_peak_of_the_cations": 0.218, "barriers_ev": {"electrons": 0.094, "holes": 1.889}, "r2scan_gap_at_one_k_point_ev": 0.995, "largest_force_left_ev_angstrom": 0.075, "structure_from_learned_potential": {"lattice_angstrom": [[9.228, 5.328, 0.0], [-9.228, 5.328, 0.0], [0.0, 0.0, 46.356]], "sites_fractional": [["Si", 0.9996, 0.497, 0.5946], ["Si", 0.166, 0.8335, 0.5918], ["Si", 0.0046, 0.001, 0.5906], ["Si", 0.1669, 0.3341, 0.5829], ["Si", 0.3303, 0.6684, 0.5942], ["Si", 0.3417, 0.176, 0.5908], ["Si", 0.5018, 0.5032, 0.5915], ["Si", 0.6609, 0.8338, 0.5912], ["Si", 0.5008, 0.0051, 0.5916], ["Si", 0.6687, 0.3374, 0.5912], ["Si", 0.8306, 0.6712, 0.5912], ["Si", 0.8348, 0.1588, 0.5912], ["C", 0.165, 0.6648, 0.5792], ["C", 0.3325, 0.003, 0.5781], ["C", 0.1702, 0.1686, 0.577], ["C", 0.3333, 0.5034, 0.5784], ["C", 0.4948, 0.8334, 0.5782], ["C", 0.5042, 0.3387, 0.5768], ["C", 0.6647, 0.6691, 0.5773], ["C", 0.8341, 0.9954, 0.5771], ["C", 0.6706, 0.1693, 0.578], ["C", 0.8364, 0.504, 0.5789], ["C", 0.0008, 0.8337, 0.5773], ["C", 0.9984, 0.3319, 0.5778], ["Si", 0.1663, 0.6666, 0.5378], ["Si", 0.3333, 0.0003, 0.5372], ["Si", 0.1671, 0.1661, 0.5358], ["Si", 0.3341, 0.5019, 0.5365], ["Si", 0.4984, 0.8332, 0.5374], ["Si", 0.5014, 0.3343, 0.5366], ["Si", 0.6668, 0.6671, 0.5369], ["Si", 0.8327, 0.9984, 0.5368], ["Si", 0.6671, 0.1669, 0.5372], ["Si", 0.8343, 0.5012, 0.5376], ["Si", 0.9997, 0.8327, 0.5369], ["Si", 0.9987, 0.3334, 0.5363], ["C", 0.1667, 0.5, 0.5234], ["C", 0.3333, 0.8333, 0.5234], ["C", 0.1667, 1.0, 0.5234], ["C", 0.3333, 0.3333, 0.5234], ["C", 0.5, 0.6667, 0.5234], ["C", 0.5, 0.1667, 0.5234], ["C", 0.6667, 0.5, 0.5234], ["C", 0.8333, 0.8333, 0.5234], ["C", 0.6667, 1.0, 0.5234], ["C", 0.8333, 0.3333, 0.5234], ["C", 0.0, 0.6667, 0.5234], ["C", 0.0, 0.1667, 0.5234], ["Si", 0.1667, 0.5, 0.4825], ["Si", 0.3333, 0.8333, 0.4825], ["Si", 0.1667, 1.0, 0.4825], ["Si", 0.3333, 0.3333, 0.4825], ["Si", 0.5, 0.6667, 0.4825], ["Si", 0.5, 0.1667, 0.4825], ["Si", 0.6667, 0.5, 0.4825], ["Si", 0.8333, 0.8333, 0.4825], ["Si", 0.6667, 1.0, 0.4825], ["Si", 0.8333, 0.3333, 0.4825], ["Si", 0.0, 0.6667, 0.4825], ["Si", 0.0, 0.1667, 0.4825], ["C", 0.1667, 0.6667, 0.4689], ["C", 0.3333, 0.0, 0.4689], ["C", 0.1667, 0.1667, 0.4689], ["C", 0.3333, 0.5, 0.4689], ["C", 0.5, 0.8333, 0.4689], ["C", 0.5, 0.3333, 0.4689], ["C", 0.6667, 0.6667, 0.4689], ["C", 0.8333, 0.0, 0.4689], ["C", 0.6667, 0.1667, 0.4689], ["C", 0.8333, 0.5, 0.4689], ["C", 0.0, 0.8333, 0.4689], ["C", 0.0, 0.3333, 0.4689], ["Si", 0.1667, 0.6667, 0.4282], ["Si", 0.3333, 0.0, 0.4282], ["Si", 0.1667, 0.1667, 0.4282], ["Si", 0.3333, 0.5, 0.4282], ["Si", 0.5, 0.8333, 0.4282], ["Si", 0.5, 0.3333, 0.4282], ["Si", 0.6667, 0.6667, 0.4282], ["Si", 0.8333, 0.0, 0.4282], ["Si", 0.6667, 0.1667, 0.4282], ["Si", 0.8333, 0.5, 0.4282], ["Si", 0.0, 0.8333, 0.4282], ["Si", 0.0, 0.3333, 0.4282], ["C", 1.0, 0.5, 0.4148], ["C", 0.1667, 0.8333, 0.4148], ["C", 0.0, 0.0, 0.4148], ["C", 0.1667, 0.3333, 0.4148], ["C", 0.3333, 0.6667, 0.4148], ["C", 0.3333, 0.1667, 0.4148], ["C", 0.5, 0.5, 0.4148], ["C", 0.6667, 0.8333, 0.4148], ["C", 0.5, 1.0, 0.4148], ["C", 0.6667, 0.3333, 0.4148], ["C", 0.8333, 0.6667, 0.4148], ["C", 0.8333, 0.1667, 0.4148], ["Si", 1.0, 0.5, 0.3739], ["Si", 0.1667, 0.8333, 0.3739], ["Si", 0.0, 0.0, 0.3739], ["Si", 0.1667, 0.3333, 0.3739], ["Si", 0.3333, 0.6667, 0.3739], ["Si", 0.3333, 0.1667, 0.3739], ["Si", 0.5, 0.5, 0.3739], ["Si", 0.6667, 0.8333, 0.3739], ["Si", 0.5, 1.0, 0.3739], ["Si", 0.6667, 0.3333, 0.3739], ["Si", 0.8333, 0.6667, 0.3739], ["Si", 0.8333, 0.1667, 0.3739], ["C", 0.1667, 0.6667, 0.3603], ["C", 0.3333, 0.0, 0.3603], ["C", 0.1667, 0.1667, 0.3603], ["C", 0.3333, 0.5, 0.3603], ["C", 0.5, 0.8333, 0.3603], ["C", 0.5, 0.3333, 0.3603], ["C", 0.6667, 0.6667, 0.3603], ["C", 0.8333, 0.0, 0.3603], ["C", 0.6667, 0.1667, 0.3603], ["C", 0.8333, 0.5, 0.3603], ["C", 0.0, 0.8333, 0.3603], ["C", 0.0, 0.3333, 0.3603], ["H", 0.1667, 0.6667, 0.3372], ["H", 0.3333, 0.0, 0.3372], ["H", 0.1667, 0.1667, 0.3372], ["H", 0.3333, 0.5, 0.3372], ["H", 0.5, 0.8333, 0.3372], ["H", 0.5, 0.3333, 0.3372], ["H", 0.6667, 0.6667, 0.3372], ["H", 0.8333, 0.0, 0.3372], ["H", 0.6667, 0.1667, 0.3372], ["H", 0.8333, 0.5, 0.3372], ["H", 0.0, 0.8333, 0.3372], ["H", 0.0, 0.3333, 0.3372], ["Si", 0.9969, 0.4988, 0.9996], ["Si", 0.1713, 0.8327, 0.0007], ["Si", 0.0032, 0.0075, 0.9965], ["Si", 0.1705, 0.3358, 0.9998], ["Si", 0.3353, 0.6693, 0.0003], ["Si", 0.3356, 0.1681, 0.0042], ["Si", 0.5001, 0.5007, 0.9983], ["Si", 0.6645, 0.836, 0.9978], ["Si", 0.5023, 0.0141, 0.9992], ["Si", 0.6678, 0.3423, 0.9988], ["Si", 0.8395, 0.6736, 0.9989], ["Si", 0.8348, 0.1693, 0.9988], ["C", 0.166, 0.6639, 0.0136], ["C", 0.3339, 0.0006, 0.0152], ["C", 0.1677, 0.1697, 0.0137], ["C", 0.3364, 0.5032, 0.0132], ["C", 0.5005, 0.8406, 0.0122], ["C", 0.5022, 0.3381, 0.0142], ["C", 0.6673, 0.6691, 0.0117], ["C", 0.8332, 0.0013, 0.0121], ["C", 0.671, 0.1751, 0.0128], ["C", 0.835, 0.5049, 0.0133], ["C", 0.0051, 0.8398, 0.0125], ["C", 0.0019, 0.3345, 0.0129], ["Si", 0.1662, 0.6657, 0.0543], ["Si", 0.3334, 0.9994, 0.0551], ["Si", 0.1657, 0.1667, 0.0543], ["Si", 0.3341, 0.5005, 0.0541], ["Si", 0.5005, 0.8351, 0.0536], ["Si", 0.5012, 0.335, 0.0546], ["Si", 0.6667, 0.6672, 0.0533], ["Si", 0.8332, 0.9999, 0.0533], ["Si", 0.6676, 0.1682, 0.0538], ["Si", 0.8336, 0.5008, 0.054], ["Si", 0.0007, 0.8349, 0.0536], ["Si", 0.0001, 0.3333, 0.0539], ["C", 0.1667, 0.5, 0.0678], ["C", 0.3333, 0.8333, 0.0678], ["C", 0.1667, 1.0, 0.0678], ["C", 0.3333, 0.3333, 0.0678], ["C", 0.5, 0.6667, 0.0678], ["C", 0.5, 0.1667, 0.0678], ["C", 0.6667, 0.5, 0.0678], ["C", 0.8333, 0.8333, 0.0678], ["C", 0.6667, 1.0, 0.0678], ["C", 0.8333, 0.3333, 0.0678], ["C", 0.0, 0.6667, 0.0678], ["C", 0.0, 0.1667, 0.0678], ["Si", 0.1667, 0.5, 0.1086], ["Si", 0.3333, 0.8333, 0.1086], ["Si", 0.1667, 1.0, 0.1086], ["Si", 0.3333, 0.3333, 0.1086], ["Si", 0.5, 0.6667, 0.1086], ["Si", 0.5, 0.1667, 0.1086], ["Si", 0.6667, 0.5, 0.1086], ["Si", 0.8333, 0.8333, 0.1086], ["Si", 0.6667, 1.0, 0.1086], ["Si", 0.8333, 0.3333, 0.1086], ["Si", 0.0, 0.6667, 0.1086], ["Si", 0.0, 0.1667, 0.1086], ["C", 0.1667, 0.6667, 0.1222], ["C", 0.3333, 0.0, 0.1222], ["C", 0.1667, 0.1667, 0.1222], ["C", 0.3333, 0.5, 0.1222], ["C", 0.5, 0.8333, 0.1222], ["C", 0.5, 0.3333, 0.1222], ["C", 0.6667, 0.6667, 0.1222], ["C", 0.8333, 0.0, 0.1222], ["C", 0.6667, 0.1667, 0.1222], ["C", 0.8333, 0.5, 0.1222], ["C", 0.0, 0.8333, 0.1222], ["C", 0.0, 0.3333, 0.1222], ["Si", 0.1667, 0.6667, 0.163], ["Si", 0.3333, 0.0, 0.163], ["Si", 0.1667, 0.1667, 0.163], ["Si", 0.3333, 0.5, 0.163], ["Si", 0.5, 0.8333, 0.163], ["Si", 0.5, 0.3333, 0.163], ["Si", 0.6667, 0.6667, 0.163], ["Si", 0.8333, 0.0, 0.163], ["Si", 0.6667, 0.1667, 0.163], ["Si", 0.8333, 0.5, 0.163], ["Si", 0.0, 0.8333, 0.163], ["Si", 0.0, 0.3333, 0.163], ["C", 1.0, 0.5, 0.1764], ["C", 0.1667, 0.8333, 0.1764], ["C", 0.0, 0.0, 0.1764], ["C", 0.1667, 0.3333, 0.1764], ["C", 0.3333, 0.6667, 0.1764], ["C", 0.3333, 0.1667, 0.1764], ["C", 0.5, 0.5, 0.1764], ["C", 0.6667, 0.8333, 0.1764], ["C", 0.5, 1.0, 0.1764], ["C", 0.6667, 0.3333, 0.1764], ["C", 0.8333, 0.6667, 0.1764], ["C", 0.8333, 0.1667, 0.1764], ["Si", 1.0, 0.5, 0.2173], ["Si", 0.1667, 0.8333, 0.2173], ["Si", 0.0, 0.0, 0.2173], ["Si", 0.1667, 0.3333, 0.2173], ["Si", 0.3333, 0.6667, 0.2173], ["Si", 0.3333, 0.1667, 0.2173], ["Si", 0.5, 0.5, 0.2173], ["Si", 0.6667, 0.8333, 0.2173], ["Si", 0.5, 1.0, 0.2173], ["Si", 0.6667, 0.3333, 0.2173], ["Si", 0.8333, 0.6667, 0.2173], ["Si", 0.8333, 0.1667, 0.2173], ["C", 0.1667, 0.6667, 0.2309], ["C", 0.3333, 0.0, 0.2309], ["C", 0.1667, 0.1667, 0.2309], ["C", 0.3333, 0.5, 0.2309], ["C", 0.5, 0.8333, 0.2309], ["C", 0.5, 0.3333, 0.2309], ["C", 0.6667, 0.6667, 0.2309], ["C", 0.8333, 0.0, 0.2309], ["C", 0.6667, 0.1667, 0.2309], ["C", 0.8333, 0.5, 0.2309], ["C", 0.0, 0.8333, 0.2309], ["C", 0.0, 0.3333, 0.2309], ["H", 0.1667, 0.6667, 0.2539], ["H", 0.3333, 0.0, 0.2539], ["H", 0.1667, 0.1667, 0.2539], ["H", 0.3333, 0.5, 0.2539], ["H", 0.5, 0.8333, 0.2539], ["H", 0.5, 0.3333, 0.2539], ["H", 0.6667, 0.6667, 0.2539], ["H", 0.8333, 0.0, 0.2539], ["H", 0.6667, 0.1667, 0.2539], ["H", 0.8333, 0.5, 0.2539], ["H", 0.0, 0.8333, 0.2539], ["H", 0.0, 0.3333, 0.2539], ["O", 0.2211, 0.3787, 0.9002], ["Y", 0.3272, 0.2973, 0.9349], ["Y", 0.16, 0.5, 0.9386], ["N", 0.1625, 0.6845, 0.757], ["Y", 0.6863, 0.5778, 0.9299], ["O", 0.8619, 0.7074, 0.8608], ["O", 0.4924, 0.4869, 0.9626], ["B", 0.1042, 0.7421, 0.7736], ["O", 0.6498, 0.8382, 0.6263], ["O", 0.0279, 0.0092, 0.6254], ["O", 0.0059, 0.392, 0.8987], ["O", 0.0643, 0.5965, 0.6928], ["B", 0.0158, 0.9522, 0.701], ["O", 0.0665, 0.8442, 0.8884], ["Y", 0.7927, 0.3157, 0.9339], ["N", 0.0119, 0.8465, 0.6809], ["O", 0.9085, 0.4577, 0.8374], ["Y", 0.3883, 0.6948, 0.7531], ["Y", 0.8902, 0.396, 0.7219], ["O", 0.3248, 0.6624, 0.63], ["O", 0.4973, 0.4136, 0.9033], ["O", 0.8342, 0.1739, 0.9632], ["Y", 0.9897, 0.5898, 0.877], ["Y", 0.6778, 0.3031, 0.8389], ["O", 0.0602, 0.9464, 0.7289], ["N", 0.3257, 0.0537, 0.9231], ["Y", 0.5335, 0.389, 0.6577], ["B", 0.5198, 0.6682, 0.694], ["O", 0.6676, 0.344, 0.6265], ["O", 0.3976, 0.6822, 0.7015], ["O", 0.2858, 0.1304, 0.7821], ["B", 0.5985, 0.0624, 0.8904], ["Y", 0.5191, 0.1431, 0.7084], ["O", 0.7988, 0.9315, 0.8221], ["O", 0.8201, 0.5006, 0.9074], ["N", 0.9425, 0.2751, 0.6906], ["Y", 0.9773, 0.6586, 0.6536], ["O", 0.8274, 0.1668, 0.8252], ["O", 0.2214, 0.679, 0.9042], ["O", 0.3349, 0.9317, 0.6835], ["O", 0.159, 0.8309, 0.6273], ["B", 0.3923, 0.0862, 0.9511], ["N", 0.0075, 0.0209, 0.9598], ["O", 0.7034, 0.1685, 0.7373], ["O", 0.645, 0.7975, 0.6871], ["N", 0.0974, 0.2163, 0.7447], ["O", 0.1745, 0.4816, 0.8589], ["Y", 0.4607, 0.4155, 0.787], ["B", 0.8883, 0.0745, 0.825], ["N", 0.6364, 0.6635, 0.7821], ["Y", 0.8375, 0.8833, 0.6524], ["O", 0.8478, 0.144, 0.6254], ["B", 0.7071, 0.794, 0.77], ["Y", 0.8137, 0.989, 0.9347], ["Y", 0.6995, 0.0854, 0.7817], ["N", 0.9767, 0.0556, 0.6891], ["O", 0.9868, 0.4843, 0.9637], ["Y", 0.4819, 0.864, 0.6584], ["Y", 0.3606, 0.7299, 0.8654], ["O", 0.2973, 0.8662, 0.8424], ["Y", 0.2228, 0.0323, 0.656], ["B", 0.0338, 0.2122, 0.6869], ["N", 0.4901, 0.0431, 0.9628], ["Y", 0.7783, 0.035, 0.7132], ["N", 0.9598, 0.3397, 0.7694], ["B", 0.3614, 0.1409, 0.7574], ["B", 0.0358, 0.2835, 0.7575], ["O", 0.3526, 0.1986, 0.6255], ["Y", 0.3806, 0.8502, 0.9365], ["Y", 0.3535, 0.9635, 0.7996], ["O", 0.503, 0.6519, 0.8534], ["O", 0.2762, 0.3577, 0.8181], ["Y", 0.167, 0.8177, 0.7148], ["O", 0.4972, 0.9151, 0.8931], ["O", 0.4525, 0.2768, 0.746], ["O", 0.4837, 0.8818, 0.7814], ["O", 0.0696, 0.8239, 0.7877], ["N", 0.7775, 0.9277, 0.7578], ["O", 0.4973, 0.5079, 0.6258], ["Y", 0.0294, 0.0191, 0.7727], ["O", 0.5026, 0.0156, 0.6263], ["O", 0.5639, 0.1624, 0.8029], ["Y", 0.4046, 0.4231, 0.8633], ["O", 0.3452, 0.1643, 0.9686], ["O", 0.3319, 0.6654, 0.9645], ["O", 0.6511, 0.8343, 0.9623], ["O", 0.3595, 0.4878, 0.7552], ["O", 0.853, 0.6819, 0.9637], ["Y", 0.3145, 0.3408, 0.718], ["Y", 0.0449, 0.8647, 0.9382], ["N", 0.0418, 0.146, 0.8188], ["O", 0.6373, 0.059, 0.6815], ["O", 0.252, 0.1722, 0.8501], ["O", 0.5782, 0.4417, 0.8308], ["O", 0.5013, 0.5327, 0.6915], ["N", 0.9978, 0.4781, 0.6313], ["O", 0.6686, 0.3625, 0.9636], ["O", 0.1844, 0.3434, 0.9642], ["O", 0.3792, 0.2147, 0.6863], ["O", 0.7098, 0.3636, 0.6892], ["B", 0.9123, 0.7947, 0.8853], ["O", 0.724, 0.1179, 0.9054], ["Y", 0.779, 0.2541, 0.6539], ["Y", 0.0367, 0.3709, 0.8169], ["Y", 0.296, 0.0191, 0.8762], ["O", 0.8263, 0.6877, 0.6268], ["O", 0.1859, 0.8223, 0.9656], ["Y", 0.7004, 0.7022, 0.8315], ["Y", 0.1627, 0.4989, 0.6646], ["B", 0.1279, 0.4102, 0.8853], ["N", 0.8346, 0.8136, 0.9079], ["B", 0.1873, 0.216, 0.8291], ["O", 0.1773, 0.3058, 0.6782], ["O", 0.3535, 0.0198, 0.7451], ["O", 0.5581, 0.1422, 0.8728]]}, "structure_after_r2scan": {"lattice_angstrom": [[9.228, 5.328, 0.0], [-9.228, 5.328, 0.0], [0.0, 0.0, 46.356]], "sites_fractional": [["Si", 0.9981, 0.4924, 0.5941], ["Si", 0.1643, 0.8294, 0.5919], ["Si", 0.0032, 0.998, 0.5908], ["Si", 0.1658, 0.3317, 0.5833], ["Si", 0.3282, 0.6642, 0.5939], ["Si", 0.3395, 0.172, 0.5913], ["Si", 0.4999, 0.4997, 0.5919], ["Si", 0.6601, 0.831, 0.5913], ["Si", 0.501, 0.0027, 0.5923], ["Si", 0.6675, 0.3348, 0.5916], ["Si", 0.8294, 0.6675, 0.5911], ["Si", 0.8356, 0.157, 0.5911], ["C", 0.1638, 0.6621, 0.579], ["C", 0.332, 0.9999, 0.5787], ["C", 0.1688, 0.1662, 0.5774], ["C", 0.3327, 0.5008, 0.5783], ["C", 0.4943, 0.8314, 0.5785], ["C", 0.5024, 0.3353, 0.5772], ["C", 0.6634, 0.6661, 0.5776], ["C", 0.8331, 0.9929, 0.5772], ["C", 0.67, 0.1673, 0.5784], ["C", 0.8348, 0.5009, 0.5788], ["C", 0.9998, 0.8311, 0.5774], ["C", 0.9977, 0.3292, 0.5772], ["Si", 0.166, 0.666, 0.5378], ["Si", 0.3334, 0.9998, 0.5375], ["Si", 0.1669, 0.1659, 0.536], ["Si", 0.3338, 0.5012, 0.5364], ["Si", 0.4982, 0.8329, 0.5375], ["Si", 0.5012, 0.3338, 0.5369], ["Si", 0.6664, 0.6665, 0.5371], ["Si", 0.8326, 0.9977, 0.5369], ["Si", 0.667, 0.1665, 0.5374], ["Si", 0.8341, 0.5007, 0.5376], ["Si", 0.9994, 0.8323, 0.537], ["Si", 0.9989, 0.333, 0.5361], ["C", 0.1667, 0.5, 0.5234], ["C", 0.3333, 0.8333, 0.5234], ["C", 0.1667, 1.0, 0.5234], ["C", 0.3333, 0.3333, 0.5234], ["C", 0.5, 0.6667, 0.5234], ["C", 0.5, 0.1667, 0.5234], ["C", 0.6667, 0.5, 0.5234], ["C", 0.8333, 0.8333, 0.5234], ["C", 0.6667, 1.0, 0.5234], ["C", 0.8333, 0.3333, 0.5234], ["C", 0.0, 0.6667, 0.5234], ["C", 0.0, 0.1667, 0.5234], ["Si", 0.1667, 0.5, 0.4825], ["Si", 0.3333, 0.8333, 0.4825], ["Si", 0.1667, 1.0, 0.4825], ["Si", 0.3333, 0.3333, 0.4825], ["Si", 0.5, 0.6667, 0.4825], ["Si", 0.5, 0.1667, 0.4825], ["Si", 0.6667, 0.5, 0.4825], ["Si", 0.8333, 0.8333, 0.4825], ["Si", 0.6667, 1.0, 0.4825], ["Si", 0.8333, 0.3333, 0.4825], ["Si", 0.0, 0.6667, 0.4825], ["Si", 0.0, 0.1667, 0.4825], ["C", 0.1667, 0.6667, 0.4689], ["C", 0.3333, 0.0, 0.4689], ["C", 0.1667, 0.1667, 0.4689], ["C", 0.3333, 0.5, 0.4689], ["C", 0.5, 0.8333, 0.4689], ["C", 0.5, 0.3333, 0.4689], ["C", 0.6667, 0.6667, 0.4689], ["C", 0.8333, 0.0, 0.4689], ["C", 0.6667, 0.1667, 0.4689], ["C", 0.8333, 0.5, 0.4689], ["C", 0.0, 0.8333, 0.4689], ["C", 0.0, 0.3333, 0.4689], ["Si", 0.1667, 0.6667, 0.4282], ["Si", 0.3333, 0.0, 0.4282], ["Si", 0.1667, 0.1667, 0.4282], ["Si", 0.3333, 0.5, 0.4282], ["Si", 0.5, 0.8333, 0.4282], ["Si", 0.5, 0.3333, 0.4282], ["Si", 0.6667, 0.6667, 0.4282], ["Si", 0.8333, 0.0, 0.4282], ["Si", 0.6667, 0.1667, 0.4282], ["Si", 0.8333, 0.5, 0.4282], ["Si", 0.0, 0.8333, 0.4282], ["Si", 0.0, 0.3333, 0.4282], ["C", 1.0, 0.5, 0.4148], ["C", 0.1667, 0.8333, 0.4148], ["C", 0.0, 0.0, 0.4148], ["C", 0.1667, 0.3333, 0.4148], ["C", 0.3333, 0.6667, 0.4148], ["C", 0.3333, 0.1667, 0.4148], ["C", 0.5, 0.5, 0.4148], ["C", 0.6667, 0.8333, 0.4148], ["C", 0.5, 1.0, 0.4148], ["C", 0.6667, 0.3333, 0.4148], ["C", 0.8333, 0.6667, 0.4148], ["C", 0.8333, 0.1667, 0.4148], ["Si", 1.0, 0.5, 0.3739], ["Si", 0.1667, 0.8333, 0.3739], ["Si", 0.0, 0.0, 0.3739], ["Si", 0.1667, 0.3333, 0.3739], ["Si", 0.3333, 0.6667, 0.3739], ["Si", 0.3333, 0.1667, 0.3739], ["Si", 0.5, 0.5, 0.3739], ["Si", 0.6667, 0.8333, 0.3739], ["Si", 0.5, 1.0, 0.3739], ["Si", 0.6667, 0.3333, 0.3739], ["Si", 0.8333, 0.6667, 0.3739], ["Si", 0.8333, 0.1667, 0.3739], ["C", 0.1667, 0.6667, 0.3603], ["C", 0.3333, 0.0, 0.3603], ["C", 0.1667, 0.1667, 0.3603], ["C", 0.3333, 0.5, 0.3603], ["C", 0.5, 0.8333, 0.3603], ["C", 0.5, 0.3333, 0.3603], ["C", 0.6667, 0.6667, 0.3603], ["C", 0.8333, 0.0, 0.3603], ["C", 0.6667, 0.1667, 0.3603], ["C", 0.8333, 0.5, 0.3603], ["C", 0.0, 0.8333, 0.3603], ["C", 0.0, 0.3333, 0.3603], ["H", 0.1667, 0.6667, 0.3372], ["H", 0.3333, 0.0, 0.3372], ["H", 0.1667, 0.1667, 0.3372], ["H", 0.3333, 0.5, 0.3372], ["H", 0.5, 0.8333, 0.3372], ["H", 0.5, 0.3333, 0.3372], ["H", 0.6667, 0.6667, 0.3372], ["H", 0.8333, 0.0, 0.3372], ["H", 0.6667, 0.1667, 0.3372], ["H", 0.8333, 0.5, 0.3372], ["H", 0.0, 0.8333, 0.3372], ["H", 0.0, 0.3333, 0.3372], ["Si", 0.9948, 0.4963, 0.0001], ["Si", 0.1693, 0.8303, 0.001], ["Si", 0.0015, 0.0045, 0.9968], ["Si", 0.1688, 0.3343, 0.0003], ["Si", 0.3329, 0.6663, 0.0005], ["Si", 0.3342, 0.1658, 0.0041], ["Si", 0.4983, 0.4984, 0.9988], ["Si", 0.6628, 0.8331, 0.9982], ["Si", 0.5008, 0.0113, 0.9994], ["Si", 0.6661, 0.3399, 0.9994], ["Si", 0.8378, 0.671, 0.9994], ["Si", 0.8334, 0.1669, 0.9992], ["C", 0.1644, 0.6619, 0.0138], ["C", 0.3324, 0.9987, 0.0152], ["C", 0.1667, 0.1679, 0.0135], ["C", 0.335, 0.5014, 0.0134], ["C", 0.4988, 0.8378, 0.0122], ["C", 0.5003, 0.3355, 0.0143], ["C", 0.6661, 0.667, 0.0119], ["C", 0.8318, 0.9993, 0.0122], ["C", 0.6696, 0.1728, 0.0129], ["C", 0.8333, 0.5028, 0.0136], ["C", 0.0035, 0.8373, 0.0127], ["C", 0.0004, 0.3324, 0.0131], ["Si", 0.1658, 0.6652, 0.0544], ["Si", 0.3331, 0.9991, 0.055], ["Si", 0.1656, 0.1664, 0.0543], ["Si", 0.3339, 0.5002, 0.0542], ["Si", 0.5, 0.8346, 0.0536], ["Si", 0.5008, 0.3345, 0.0546], ["Si", 0.6664, 0.6667, 0.0534], ["Si", 0.833, 0.9995, 0.0534], ["Si", 0.6673, 0.1677, 0.0539], ["Si", 0.8333, 0.5004, 0.0541], ["Si", 0.0006, 0.8345, 0.0537], ["Si", 1.0, 0.3329, 0.054], ["C", 0.1667, 0.5, 0.0678], ["C", 0.3333, 0.8333, 0.0678], ["C", 0.1667, 1.0, 0.0678], ["C", 0.3333, 0.3333, 0.0678], ["C", 0.5, 0.6667, 0.0678], ["C", 0.5, 0.1667, 0.0678], ["C", 0.6667, 0.5, 0.0678], ["C", 0.8333, 0.8333, 0.0678], ["C", 0.6667, 1.0, 0.0678], ["C", 0.8333, 0.3333, 0.0678], ["C", 0.0, 0.6667, 0.0678], ["C", 0.0, 0.1667, 0.0678], ["Si", 0.1667, 0.5, 0.1086], ["Si", 0.3333, 0.8333, 0.1086], ["Si", 0.1667, 1.0, 0.1086], ["Si", 0.3333, 0.3333, 0.1086], ["Si", 0.5, 0.6667, 0.1086], ["Si", 0.5, 0.1667, 0.1086], ["Si", 0.6667, 0.5, 0.1086], ["Si", 0.8333, 0.8333, 0.1086], ["Si", 0.6667, 1.0, 0.1086], ["Si", 0.8333, 0.3333, 0.1086], ["Si", 0.0, 0.6667, 0.1086], ["Si", 0.0, 0.1667, 0.1086], ["C", 0.1667, 0.6667, 0.1222], ["C", 0.3333, 0.0, 0.1222], ["C", 0.1667, 0.1667, 0.1222], ["C", 0.3333, 0.5, 0.1222], ["C", 0.5, 0.8333, 0.1222], ["C", 0.5, 0.3333, 0.1222], ["C", 0.6667, 0.6667, 0.1222], ["C", 0.8333, 0.0, 0.1222], ["C", 0.6667, 0.1667, 0.1222], ["C", 0.8333, 0.5, 0.1222], ["C", 0.0, 0.8333, 0.1222], ["C", 0.0, 0.3333, 0.1222], ["Si", 0.1667, 0.6667, 0.163], ["Si", 0.3333, 0.0, 0.163], ["Si", 0.1667, 0.1667, 0.163], ["Si", 0.3333, 0.5, 0.163], ["Si", 0.5, 0.8333, 0.163], ["Si", 0.5, 0.3333, 0.163], ["Si", 0.6667, 0.6667, 0.163], ["Si", 0.8333, 0.0, 0.163], ["Si", 0.6667, 0.1667, 0.163], ["Si", 0.8333, 0.5, 0.163], ["Si", 0.0, 0.8333, 0.163], ["Si", 0.0, 0.3333, 0.163], ["C", 1.0, 0.5, 0.1764], ["C", 0.1667, 0.8333, 0.1764], ["C", 0.0, 0.0, 0.1764], ["C", 0.1667, 0.3333, 0.1764], ["C", 0.3333, 0.6667, 0.1764], ["C", 0.3333, 0.1667, 0.1764], ["C", 0.5, 0.5, 0.1764], ["C", 0.6667, 0.8333, 0.1764], ["C", 0.5, 1.0, 0.1764], ["C", 0.6667, 0.3333, 0.1764], ["C", 0.8333, 0.6667, 0.1764], ["C", 0.8333, 0.1667, 0.1764], ["Si", 1.0, 0.5, 0.2173], ["Si", 0.1667, 0.8333, 0.2173], ["Si", 0.0, 0.0, 0.2173], ["Si", 0.1667, 0.3333, 0.2173], ["Si", 0.3333, 0.6667, 0.2173], ["Si", 0.3333, 0.1667, 0.2173], ["Si", 0.5, 0.5, 0.2173], ["Si", 0.6667, 0.8333, 0.2173], ["Si", 0.5, 1.0, 0.2173], ["Si", 0.6667, 0.3333, 0.2173], ["Si", 0.8333, 0.6667, 0.2173], ["Si", 0.8333, 0.1667, 0.2173], ["C", 0.1667, 0.6667, 0.2309], ["C", 0.3333, 0.0, 0.2309], ["C", 0.1667, 0.1667, 0.2309], ["C", 0.3333, 0.5, 0.2309], ["C", 0.5, 0.8333, 0.2309], ["C", 0.5, 0.3333, 0.2309], ["C", 0.6667, 0.6667, 0.2309], ["C", 0.8333, 0.0, 0.2309], ["C", 0.6667, 0.1667, 0.2309], ["C", 0.8333, 0.5, 0.2309], ["C", 0.0, 0.8333, 0.2309], ["C", 0.0, 0.3333, 0.2309], ["H", 0.1667, 0.6667, 0.2539], ["H", 0.3333, 0.0, 0.2539], ["H", 0.1667, 0.1667, 0.2539], ["H", 0.3333, 0.5, 0.2539], ["H", 0.5, 0.8333, 0.2539], ["H", 0.5, 0.3333, 0.2539], ["H", 0.6667, 0.6667, 0.2539], ["H", 0.8333, 0.0, 0.2539], ["H", 0.6667, 0.1667, 0.2539], ["H", 0.8333, 0.5, 0.2539], ["H", 0.0, 0.8333, 0.2539], ["H", 0.0, 0.3333, 0.2539], ["O", 0.2214, 0.3778, 0.9], ["Y", 0.3223, 0.2938, 0.9359], ["Y", 0.1525, 0.4947, 0.939], ["N", 0.1698, 0.6739, 0.7585], ["Y", 0.6832, 0.5711, 0.9312], ["O", 0.8493, 0.6931, 0.8613], ["O", 0.4894, 0.483, 0.963], ["B", 0.0986, 0.721, 0.7741], ["O", 0.6493, 0.8339, 0.6265], ["O", 0.0247, 0.0019, 0.6258], ["O", 0.0015, 0.3832, 0.899], ["O", 0.0592, 0.5769, 0.6929], ["B", 0.0103, 0.9329, 0.7015], ["O", 0.0572, 0.8312, 0.8883], ["Y", 0.7842, 0.3056, 0.9347], ["N", 0.0063, 0.8276, 0.6814], ["O", 0.8978, 0.4385, 0.8378], ["Y", 0.3921, 0.676, 0.7539], ["Y", 0.8797, 0.3719, 0.7214], ["O", 0.3198, 0.6535, 0.6298], ["O", 0.4935, 0.4062, 0.9041], ["O", 0.8315, 0.1685, 0.9636], ["Y", 0.9826, 0.5794, 0.877], ["Y", 0.6689, 0.2862, 0.8381], ["O", 0.0527, 0.9246, 0.7295], ["N", 0.3213, 0.0441, 0.9232], ["Y", 0.5221, 0.3738, 0.6575], ["B", 0.5175, 0.6532, 0.6946], ["O", 0.6658, 0.3399, 0.6271], ["O", 0.4036, 0.6763, 0.7037], ["O", 0.2733, 0.1059, 0.7821], ["B", 0.5919, 0.0527, 0.8902], ["Y", 0.5112, 0.1231, 0.7085], ["O", 0.7986, 0.9151, 0.8169], ["O", 0.8199, 0.4959, 0.9087], ["N", 0.9328, 0.2541, 0.6898], ["Y", 0.9729, 0.6446, 0.6532], ["O", 0.8184, 0.1442, 0.8259], ["O", 0.2152, 0.6737, 0.9039], ["O", 0.3287, 0.9152, 0.6837], ["O", 0.1559, 0.8223, 0.6275], ["B", 0.3904, 0.0807, 0.9511], ["N", 0.0034, 0.0126, 0.96], ["O", 0.695, 0.1446, 0.7376], ["O", 0.6443, 0.7777, 0.6866], ["N", 0.0818, 0.1909, 0.7457], ["O", 0.1662, 0.4734, 0.8586], ["Y", 0.4467, 0.3908, 0.7871], ["B", 0.8839, 0.0565, 0.8243], ["N", 0.6154, 0.6398, 0.7814], ["Y", 0.8338, 0.8694, 0.6522], ["O", 0.8513, 0.1422, 0.6253], ["B", 0.6918, 0.7674, 0.7684], ["Y", 0.8099, 0.9817, 0.9349], ["Y", 0.6907, 0.0603, 0.7823], ["N", 0.9759, 0.0391, 0.6895], ["O", 0.9817, 0.4785, 0.9643], ["Y", 0.4765, 0.8481, 0.6579], ["Y", 0.3564, 0.7184, 0.8655], ["O", 0.289, 0.8496, 0.8424], ["Y", 0.2143, 0.0188, 0.6562], ["B", 0.0259, 0.1933, 0.6861], ["N", 0.4886, 0.0386, 0.9628], ["Y", 0.7728, 0.0148, 0.7131], ["N", 0.9513, 0.3225, 0.7701], ["B", 0.351, 0.1184, 0.7576], ["B", 0.0235, 0.2621, 0.7582], ["O", 0.3478, 0.1889, 0.6263], ["Y", 0.3766, 0.8446, 0.937], ["Y", 0.3432, 0.94, 0.7993], ["O", 0.4997, 0.6395, 0.8533], ["O", 0.2694, 0.3423, 0.8187], ["Y", 0.1627, 0.7974, 0.715], ["O", 0.4904, 0.9054, 0.8929], ["O", 0.4414, 0.2549, 0.7463], ["O", 0.4779, 0.8595, 0.7835], ["O", 0.0557, 0.7968, 0.7881], ["N", 0.7624, 0.8998, 0.756], ["O", 0.4917, 0.5005, 0.6264], ["Y", 0.0148, 0.9936, 0.7731], ["O", 0.5082, 0.0134, 0.6273], ["O", 0.555, 0.1416, 0.8025], ["Y", 0.4021, 0.4107, 0.864], ["O", 0.3433, 0.1598, 0.9684], ["O", 0.3265, 0.6598, 0.9646], ["O", 0.6494, 0.8302, 0.9627], ["O", 0.3433, 0.4614, 0.7556], ["O", 0.8508, 0.6785, 0.9642], ["Y", 0.3025, 0.3185, 0.7184], ["Y", 0.0414, 0.8576, 0.9381], ["N", 0.037, 0.1288, 0.8211], ["O", 0.6304, 0.0384, 0.6819], ["O", 0.25, 0.1623, 0.8514], ["O", 0.572, 0.4277, 0.8301], ["O", 0.4918, 0.5144, 0.6926], ["N", 0.9944, 0.4674, 0.6308], ["O", 0.6661, 0.3587, 0.9641], ["O", 0.1806, 0.341, 0.9645], ["O", 0.3724, 0.1977, 0.6868], ["O", 0.7, 0.3413, 0.6901], ["B", 0.9031, 0.7836, 0.8855], ["O", 0.7164, 0.1093, 0.9056], ["Y", 0.7638, 0.2331, 0.6534], ["Y", 0.0267, 0.3528, 0.8177], ["Y", 0.2873, 0.0024, 0.8768], ["O", 0.8247, 0.6795, 0.6268], ["O", 0.1834, 0.8196, 0.9659], ["Y", 0.6925, 0.6851, 0.8306], ["Y", 0.1516, 0.479, 0.6632], ["B", 0.1236, 0.4038, 0.8853], ["N", 0.8293, 0.8062, 0.9082], ["B", 0.1829, 0.2018, 0.8302], ["O", 0.1707, 0.2907, 0.6784], ["O", 0.347, 0.9988, 0.7455], ["O", 0.5512, 0.1319, 0.8726]]}, "definitions": "The barrier for holes is the channel's valence edge less the insulator's, and that for electrons is the insulator's conduction edge less the channel's. By our own rule, the glass's valence edge passes over one filled level for every 20 anions, which in oxides usually puts it 0.2 to 0.7 eV under the highest, and with nitrogen can put it further. Its conduction edge passes over up to as many empty levels that are spread over fewer than ten atoms.", "run_times": ["r²SCAN and HSE06 on the channel's crystal (8 atoms): 8 s on 16 vCPUs (Intel Xeon).", "melt, quench and vibrations of the glass with PET-MAD, 6 runs (111 atoms): 1,964 to 2,758 s each on 4 vCPUs (AMD EPYC).", "r²SCAN relaxation of the glass in the DFT code, 6 runs (111 atoms): 169 to 713 s each on 16 vCPUs (Intel Xeon).", "levels of the glass in the DFT code, once with HSE06 and twice with dielectric-dependent PBE0, 6 runs (111 atoms): 288 to 372 s each on 16 vCPUs (Intel Xeon).", "melt and quench of the insulator on the channel with PET-MAD, 10 runs (283 atoms): 841 to 4,399 s each on 16 vCPUs (AMD EPYC, Intel Xeon).", "r²SCAN relaxation of the stack in the DFT code, 10 runs (379 atoms): 277 to 618 s each on 16 vCPUs (Intel Xeon)."]}